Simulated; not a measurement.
{"film": "amorphous In–Ga oxide (In:Ga = 1:1)", "defect": "an oxygen vacancy", "method": "Plane-wave PAW DFT in VASP 6.6.1, with the potentials In_d, Ga_d_GW, Zn, O and H, at 450 eV, in a periodic amorphous cell of about 72 metal atoms, made self-consistent at the one k-point (¼, ¼, ¼). Each run begins with a rough one in PBEsol, which in a charged cell gives a BRMIX warning, as it starts from neutral atoms. Every run is a single point at a structure that r²SCAN relaxed in our DFT code, in a cell that a learned potential had quenched. A defect's structure is a minimum from a search about one site. It needn't be the lowest there, nor its charge the stable one. The cell has one defect for about 100 O, and a uniform background cancels any charge. Its O are matched to the perfect film's by the least movement, which also names any vacant site, and a distance from the defect is from the nearest of that site and its H. The O K edge is the absorption of X-rays by one O's 1s electron, in the dipole approximation, as the mean of three polarisations. The cell is made self-consistent, without spin, with a whole 1s electron or half of one taken from that O and from the cell, in the meta-GGA r²SCAN or LAK. With that density held, the empty levels are found at four special k-points. A line's energy is its level, plus the cost in total energy of the whole hole in the same functional, plus one constant for each method, which puts crystalline ZnO's highest peak at 537.6 eV, the median of seven published spectra, which span 1.1 eV. Lines are Gaussians, 1 eV wide at half height, and there are no vibrations or excitations of a second electron. Everything is for 528 to 548 eV. The edge is where the cross-section first reaches 0.25 Mb, the mean energy is weighted by it, and a peak is a maximum that stands out by 3% of the highest. An initial-state shift is the depth of r²SCAN's 1s level with no hole, less the mean in the perfect cell. For that, the levels of the half of the atoms that lie furthest from the defect are aligned with the perfect cell's. The O is the hydroxyl's, or at a vacancy the one within 4 Å whose level the vacancy changes most, up or down. It's compared with the O at the same site of the perfect film. A film's spectrum would be the mean over all its O. The initial-state shifts aren't corrected for the charged defect's periodic images or background. In, Ga and Zn count as bonded to O within 2.65, 2.35 and 2.5 Å, and to H within 2.45, 2.2 and 2.25, and H to O within 1.3.", "film's_making": "The film is modelled by 8 cubic, periodic and stoichiometric cells of 180 atoms, with no surface and no hydrogen of their own. A learned potential cooled each from a melt, at 10 K/ps from 1,900 to 700 K, at no pressure. r²SCAN relaxed the cells to zero pressure, though a cube keeps a shear stress of about 1 GPa, and aged them: it put a vacancy (neutral, and +2) or a proton at each O, or a hydride beside each metal atom, relaxed, undid that and relaxed again, and kept any form that was over 0.04 eV lower with no O–O or metal–metal bond. A wider search can still find lower ones. A sputtered or ALD film isn't made so, and its structure may differ.", "known_errors": "At three sites in r²SCAN with a whole hole, a 3×3×3 mesh in place of the four k-points changed the cross-section by 1% on average, and moved the edge and peaks by at most 0.1 eV, though a faint peak can come or go. No larger cell was tried, and no second code has repeated a spectrum.", "lab_check": "Six measured peaks of crystalline β-Ga₂O₃, In₂O₃ and Mg(OH)₂ were compared with our nearest ones. On the scale that we had fixed beforehand, from the highest peaks of ZnO and MgO, r²SCAN's with a whole hole were 1.0 eV off on average, or 30% of the peaks' spacing, which misses our bar of 15%. That matched different peaks of MgO, so after seeing the spectra we set the scale here on ZnO alone. On it the miss is 0.5 eV (15%) with a whole hole in either functional, which is no fresh test. Half a hole does as well on the oxides, but gives no separate first peak in the hydroxide. The heights weren't checked, and we found no measured spectrum of a film like these or of a defect.", "series": "O K edges: oxygen vacancies in amorphous In–Ga oxide (In:Ga = 1:1)", "cell": {"name": "cell 1, site 140", "atoms_with_no_defect": "In36 Ga36 O108", "side_Å": 13.14, "film's_density_g/cm³": 6.02}, "charge": "+2", "metals_about_the_vacant_site_in_the_perfect_film": "InGa2", "atoms_within_4_Å_of_the_defect_or_described_below,_by_their_numbers_in_this_cell,_xyz_in_Å": "the vacant site: 0.00 0.00 0.00; Ga 47: 1.43 -0.86 0.79; O 158: 1.85 0.65 -0.15; O 125: 0.07 -0.42 2.03; O 174: -1.92 0.65 -1.01; In 24: 0.53 2.18 -0.47; O 91: 0.56 -2.50 0.64; Ga 54: -2.31 -1.15 -0.69; Ga 52: -0.80 1.13 2.49; O 176: 0.62 1.46 -2.45; O 133: -0.08 2.56 1.54; O 123: -1.37 -1.66 -2.17; O 113: -2.28 -1.79 1.01; In 22: -1.00 0.26 -3.03; Ga 44: -0.66 -2.20 2.25; O 119: 1.69 -1.62 -2.27; In 20: 2.51 0.41 -2.28; O 168: -2.61 0.99 2.02; O 150: 3.12 -1.44 1.05; O 118: -1.17 3.27 -0.92; Ga 65: -3.04 2.12 -1.14", "about_this_form": ["The film doesn't go back once this defect is undone, so its changes include a lasting rearrangement."], "O": "atom 119", "is": "the most changed O within 4 Å", "neighbours_(and_how_many_O_each_metal_has)": "Ga at 1.87 Å (4 O), In at 2.15 Å (6 O), In at 2.19 Å (6 O)", "from_the_defect_Å": 3.26, "in_the_perfect_film": "Ga at 1.92 Å (4 O), Ga at 2.09 Å (5 O), In at 2.25 Å (6 O), In at 2.28 Å (6 O)", "moved_from_there_Å": 0.49, "initial-state_shift_in_r²SCAN_eV": -0.73, "of_which_the_change_from_the_perfect_film_eV": -0.56, "absorption_in_the_perfect_film": {"cross-section_in_Mb_at_every_0.5_eV_from_528_eV": {"r²SCAN, whole hole": "0.00 0.00 0.00 0.00 0.00 0.01 0.02 0.07 0.14 0.27 0.59 1.09 1.26 0.99 0.77 0.63 0.54 0.68 0.91 0.97 0.92 0.92 0.99 0.93 0.71 0.58 0.54 0.47 0.38 0.28 0.24 0.20 0.19 0.20 0.21 0.21 0.23 0.25 0.27 0.30 0.34", "r²SCAN, half a hole": "0.00 0.00 0.00 0.00 0.01 0.03 0.06 0.10 0.16 0.29 0.57 0.92 1.09 1.02 0.87 0.63 0.58 0.82 1.07 1.06 1.01 1.14 1.28 1.15 0.96 0.90 0.83 0.69 0.51 0.39 0.30 0.25 0.25 0.26 0.26 0.25 0.27 0.28 0.29 0.33 0.37", "LAK, whole hole": "0.00 0.00 0.00 0.00 0.00 0.01 0.03 0.07 0.14 0.26 0.57 1.05 1.22 0.96 0.75 0.63 0.53 0.66 0.88 0.92 0.86 0.87 0.94 0.91 0.71 0.57 0.52 0.46 0.37 0.28 0.24 0.21 0.19 0.20 0.21 0.21 0.22 0.24 0.27 0.29 0.34"}, "peaks_in_eV_(and_Mb)": {"r²SCAN, whole hole": "533.9 (1.27), 537.4 (0.97), 539.1 (0.99)", "r²SCAN, half a hole": "534.0 (1.09), 537.2 (1.10), 539.0 (1.28)", "LAK, whole hole": "533.9 (1.23), 537.3 (0.93), 539.2 (0.96)"}, "edge_eV": {"r²SCAN, whole hole": 532.45, "r²SCAN, half a hole": 532.4, "LAK, whole hole": 532.48}, "mean_energy_eV": {"r²SCAN, whole hole": 538.21, "r²SCAN, half a hole": 538.54, "LAK, whole hole": 538.24}}, "absorption_with_the_defect": {"cross-section_in_Mb_at_every_0.5_eV_from_528_eV": {"r²SCAN, whole hole": "0.00 0.00 0.00 0.00 0.01 0.05 0.14 0.29 0.49 0.71 0.86 0.90 0.79 0.62 0.50 0.46 0.54 0.63 0.71 0.79 0.85 0.85 0.82 0.73 0.60 0.51 0.46 0.45 0.45 0.43 0.40 0.39 0.37 0.35 0.32 0.30 0.33 0.37 0.41 0.44 0.42", "r²SCAN, half a hole": "0.00 0.00 0.00 0.01 0.04 0.09 0.17 0.30 0.50 0.71 0.85 0.93 0.89 0.70 0.55 0.57 0.61 0.63 0.71 0.85 0.97 1.03 1.02 0.90 0.76 0.66 0.60 0.59 0.57 0.53 0.52 0.50 0.46 0.39 0.34 0.35 0.39 0.44 0.48 0.47 0.43", "LAK, whole hole": "0.00 0.00 0.00 0.00 0.02 0.06 0.15 0.30 0.48 0.69 0.82 0.86 0.76 0.60 0.48 0.46 0.54 0.61 0.67 0.76 0.82 0.82 0.80 0.71 0.58 0.50 0.45 0.44 0.43 0.41 0.39 0.39 0.37 0.34 0.30 0.30 0.33 0.37 0.41 0.44 0.41"}, "peaks_in_eV_(and_Mb)": {"r²SCAN, whole hole": "533.4 (0.90), 538.2 (0.85)", "r²SCAN, half a hole": "533.6 (0.94), 538.7 (1.04), 547.1 (0.49)", "LAK, whole hole": "533.4 (0.86), 538.2 (0.83), 547.5 (0.44)"}, "edge_eV": {"r²SCAN, whole hole": 531.39, "r²SCAN, half a hole": 531.34, "LAK, whole hole": 531.34}, "mean_energy_eV": {"r²SCAN, whole hole": 538.59, "r²SCAN, half a hole": 538.76, "LAK, whole hole": 538.6}}, "change_from_the_perfect_film_eV": {"edge": {"r²SCAN, whole hole": -1.06, "r²SCAN, half a hole": -1.05, "LAK, whole hole": -1.14}, "mean energy": {"r²SCAN, whole hole": 0.38, "r²SCAN, half a hole": 0.22, "LAK, whole hole": 0.36}}, "run_times": ["r²SCAN ground state, with core levels and field gradients, in VASP, 2 runs (179 to 180 atoms): 674 to 832 s each on 16 vCPUs (AMD EPYC).", "r²SCAN single point with a core hole, and its absorption at that density, in VASP, 2 runs (179 to 180 atoms): 2,314 to 2,402 s each on 16 vCPUs (AMD EPYC).", "r²SCAN single point with half a core hole, and its absorption at that density, in VASP, 2 runs (179 to 180 atoms): 2,089 to 2,807 s each on 16 vCPUs (Intel Xeon).", "LAK single point with a core hole, and its absorption at that density, in VASP, 2 runs (179 to 180 atoms): 2,289 to 2,662 s each on 16 vCPUs (AMD EPYC).", "LAK ground state, with core levels and field gradients, in VASP, 2 runs (179 to 180 atoms): 835 to 1,675 s each on 16 vCPUs (AMD EPYC)."]}